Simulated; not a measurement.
{"formula": "ZrRhIrSn", "space_group": "F-43m", "property": "Bader charges", "method": {"name": "r²SCAN, with Bader's analysis of the density", "program": "our DFT code", "known_error": "In our tests on over 100 crystals, our DFT code's and VASP's mean charges of an element differed by 0.01 e in the median, and by about 0.3 e at most, in perchlorates, where our DFT code's match a calculation with all the electrons."}, "notes": ["A Bader charge is not an oxidation state: in a salt it's usually smaller, and in an alloy it also counts how the atoms share the space.", "Our own script averages the atoms' charges, and gives any maximum of the density on a bond between two like atoms of a non-metal or metalloid to those atoms.", "Electrons between the atoms, as in an electride, count as an atom's unless the density has a maximum there.", "The values leave out spin–orbit coupling.", "The remaining notes are on the crystal's structure and ground state.", "The magnetic orders were compared without spin–orbit coupling, which is strong on Rh, and can change which is lowest."], "caution": "The crystal's structure or ground state is in some doubt; see the notes after the results.", "values": {"mean_charges_e": {"Zr": 1.74, "Rh": -0.81, "Ir": -1.47, "Sn": 0.54}, "mean_basin_volumes_Å3": {"Zr": 12.5, "Rh": 18.2, "Ir": 21.8, "Sn": 16.5}}, "structure": {"cell": {"a": 6.509}, "sites": [["Zr", "4a", 0, 0, 0], ["Rh", "4c", 0.25, 0.25, 0.25], ["Ir", "4d", 0.75, 0.75, 0.75], ["Sn", "4b", 0.5, 0.5, 0.5]], "relaxed_in": "r²SCAN", "starting_structure": "a calculated one from the Alexandria database"}, "ground_state": {"method": "r²SCAN", "program": "our DFT code", "energy_above_hull_meV_per_atom": 106, "magnetic_order": "antiferromagnetic"}, "notes_on_the_results": {"notes": ["The remaining notes are on the crystal's structure and ground state.", "DFT often gives a metal weak moments that the real one lacks, so this one's may not be real.", "Spin–orbit coupling takes the ground state's density of states at the Fermi level from 0.32 to 0.21 per eV per atom."]}, "run_times": {"this_property": ["Our DFT code, r²SCAN single point with Bader charges (8 atoms, 1,728 k-points, spin-polarised): 89 s on 16 vCPUs (Intel Xeon)."]}}